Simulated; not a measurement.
{"formula": "Ba2MgPd4In3", "space_group": "P-4m2", "property": "electric field gradients and quadrupole couplings", "method": {"name": "r²SCAN", "program": "our DFT code", "known_error": "In our tests on 74 crystals, 83 quadrupole couplings of various elements lay typically 10% from the measured ones, and within 25% four times in five, though small ones can be far off."}, "notes": ["The gradients are for atoms at rest. Vzz is the tensor's principal value of largest size. A coupling is the size of eQVzz/h, for the isotope's tabulated quadrupole moment Q (Stone, IAEA, INDC(NDS)-0833, 2021). A site's number counts its element's sites in the structure's order.", "Spin–orbit coupling is left out, which can move the gradients at and beside In. In our tests it moved some heavy elements' by next to nothing, and Bi's in Bi₂Se₃ by over half."], "caution": "Some of these results are doubtful; see the notes after them.", "values": {"sites": {"Ba": {"Vzz_1e21_V_per_m2": 2.07, "asymmetry": 0.4, "isotope": "137Ba", "quadrupole_coupling_size_MHz": 11.8, "highest_NQR_line_MHz": 6.05}, "Mg": {"Vzz_1e21_V_per_m2": 1.26, "asymmetry": 0.0, "isotope": "25Mg", "quadrupole_coupling_size_MHz": 6.04, "highest_NQR_line_MHz": 1.81}, "Pd1": {"Vzz_1e21_V_per_m2": 7.43, "asymmetry": 0.0, "isotope": "105Pd", "quadrupole_coupling_size_MHz": 119, "highest_NQR_line_MHz": 35.6}, "Pd2": {"Vzz_1e21_V_per_m2": 8.19, "asymmetry": 0.0, "isotope": "105Pd", "quadrupole_coupling_size_MHz": 131, "highest_NQR_line_MHz": 39.2}, "Pd3": {"Vzz_1e21_V_per_m2": 5.16, "asymmetry": 0.66, "isotope": "105Pd", "quadrupole_coupling_size_MHz": 82.3, "highest_NQR_line_MHz": 23.0}, "In1": {"Vzz_1e21_V_per_m2": 4.78, "asymmetry": 0.0, "Vzz_axis": "along c", "isotope": "115In", "quadrupole_coupling_size_MHz": 89.3, "highest_NQR_line_MHz": 14.9}, "In2": {"Vzz_1e21_V_per_m2": -4.17, "asymmetry": 0.17, "Vzz_axis": "along c (towards a neighbouring Pd)", "isotope": "115In", "quadrupole_coupling_size_MHz": 77.9, "highest_NQR_line_MHz": 13.0}}}, "structure": {"cell": {"a": 4.794, "c": 10.684}, "sites": [["Ba", "2g", 0, 0.5, 0.2621], ["Mg", "1a", 0, 0, 0], ["Pd", "1c", 0.5, 0.5, 0.5], ["Pd", "1d", 0, 0, 0.5], ["Pd", "2g", 0, 0.5, 0.875], ["In", "1b", 0.5, 0.5, 0], ["In", "2g", 0, 0.5, 0.6184]], "relaxed_in": "r²SCAN", "starting_structure": "a calculated one from the Alexandria database"}, "ground_state": {"method": "r²SCAN", "program": "our DFT code", "energy_above_hull_meV_per_atom": 42, "magnetic_order": "none"}, "notes_on_the_results": {"notes": ["At In1, a coarser mesh of k-points changes the gradient by 5%.", "By Löwdin's projections, In1's p orbital along the axis of Vzz holds 0.67 electrons, and the two across it 0.82 each on average; In2's p orbital along the axis of Vzz holds 0.74 electrons, and the two across it 0.66 each on average. These counts move charge from anions to cations, so they compare only between sites with like neighbours, and to about 0.03 electron. In our tests an imbalance of under 0.2 electron followed the gradient poorly.", "The gradient at Pd1, Pd2 and Pd3 is what is left of large parts that cancel. In our repeats of gradients over 0.3 × 10²¹ V/m² that passed our other checks, our DFT code's and VASP's sizes differed by over a quarter at 3 of 36 sites of Pd and 12 of 55 of Pt.", "At Ba, Mg, Pd1, Pd2 and Pd3, a coarser mesh of k-points may change the gradient by up to a quarter, or by 0.04 × 10²¹ V/m² where it is small."]}, "run_times": {"this_property": ["Our DFT code, r²SCAN single point with electric field gradients, 2 runs (10 atoms): 17 s (768 k-points) and 28 s (1,620 k-points) on 16 vCPUs (AMD EPYC).", "Our DFT code, r²SCAN single point (10 atoms, 384 k-points): 69 s on 4 vCPUs (Intel Xeon).", "Together these used 17 vCPU-minutes."]}}